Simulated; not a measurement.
{"formula": "MoS2", "space_group": "P-6m2", "property": "large polarons", "method": {"name": "r²SCAN+rVV10, by Fröhlich's model and Feynman's solution of it, from the band masses, the Born charges and the vibrations at Γ, with the response to a field in r²SCAN", "program": "dft", "known_error": "In our tests on six simple semiconductors and halides, the electrons' coupling lay within 20% of the value that follows from measurements in five (listed by Devreese, arXiv:cond-mat/0004497) and was half of it in CuCl (whose measured phonon we took from memory), and holes, edges of d or f bands and compounds of Pb, Bi or Po weren't tested."}, "notes": ["Masses are in electron masses, at the polar phonons' energy from each band edge, and α is the Fröhlich coupling. The model leaves out short-range forces, which can trap a carrier whatever its α.", "Here k is in the reciprocal vectors of the cell that is given.", "The remaining notes are on the crystal's structure and ground state.", "The gap in r²SCAN+rVV10 is typically 20 to 30% too narrow, by our tests."], "caution": "Some of these results are doubtful; see the notes after them.", "values": {"electron_frohlich_coupling": null, "electron_polaron_binding_meV": null, "electron_polaron_mass_m_e": null, "hole_frohlich_coupling": 0.011, "hole_polaron_binding_meV": 0.56, "hole_polaron_mass_m_e": 1.0, "mean_longitudinal_polar_phonon_meV": 49}, "structure": {"cell": {"a": 3.171, "c": 6.81}, "sites": [["Mo", "1a", 0, 0, 0], ["S", "2h", "1/3", "2/3", 0.2285]], "relaxed_in": "r²SCAN+rVV10", "starting_structure": "a calculated one from the Alexandria database"}, "ground_state": {"method": "r²SCAN+rVV10", "program": "dft", "energy_above_hull_meV_per_atom": 25, "magnetic_order": "none"}, "notes_on_the_results": {"notes": ["ε∞ is 10.25 and ε₀ is 10.3, and 1/ε∞ − 1/ε₀, as a mean over directions, is 0.000679. The longitudinal polar modes that screen most lie at about 48 meV.", "Electrons, at K: the conductivity mass is 0.72, and α uses ⟨√m⟩² = 1.0. Summed over the polar modes, α is 0.01, and with a mean phonon of 49 meV the length √(ħ/2mω) is 8.8 Å. The polaron is bound by 0.56 meV, and its mass is 0.72. With the band's anisotropy, the coupling is taken to add to the polaron's mass as α = 0.02 would in a round band. By direction and band, the masses run from about 0.49 to 17 or more, so one mass stands for them only roughly. None of these numbers for the electrons counts as a value, since in r²SCAN+rVV10 another valley at a point near k = (0.17, 0.17, 0), or a flat stretch of the band, lies within 0.05 eV of their edge, and the model leaves that out.", "Holes, at A: the conductivity mass is 1.0, and α uses ⟨√m⟩² = 1.0. Summed over the polar modes, α is 0.01, and with a mean phonon of 49 meV the length √(ħ/2mω) is 8.7 Å. The polaron is bound by 0.56 meV, and its mass is 1.0.", "In this method a strain lowers the structure's energy, so it is mechanically unstable, and these values are for it undistorted.", "With so narrow a calculated gap, ε∞ and a light band's mass can be far off, and the polarons' values with them.", "The remaining notes are on the crystal's structure and ground state.", "The crystal lies 25 meV per atom above another structure of this formula, a measured one (COD 1531960) in space group P6_3/mmc."]}, "run_times": {"this_property": ["r²SCAN+rVV10 finite-difference Γ-point phonons with their ground state (3 atoms, 324 k-points): 28 s on 4 vCPUs (Intel Xeon).", "r²SCAN DFPT permittivity and Born charges with their ground state (3 atoms, 324 k-points, further k-points of its own for the field's response): 11 s on 4 vCPUs (AMD EPYC).", "r²SCAN+rVV10 single point with band energies, 5 runs (3 atoms, 196 k-points): from 3 s (bands at 56 k-points) to 6 s (bands at 8 k-points) on 4 vCPUs, summing to 24 s.", "Together these used 4.2 vCPU-minutes."]}}